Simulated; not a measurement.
{"material": "amorphous SiO₂/largely crystalline HfO₂ with an oxide layer of 50% In and 50% Mo", "family": "dipole layers between amorphous silica and largely crystalline hafnia", "design": {"dopant": "Mo", "codopant": "In", "share": 50}, "added_cations_1e14_per_cm2": {"In": 3.63, "Mo": 3.63}, "method": "Learned potentials made this structure. NEP89 quenched the two films, and PET-MAD relaxed them, and then, with every mass set to 25 u, melted the middle of the stack at 5000 K, held it at 3200 K for 4.5 ps, cooled it to 1400 K in 9 ps and then to 100 K, and relaxed it. r²SCAN at 500 eV (PAW, Γ point, dipole correction) then relaxed it for up to 12 steps, towards 0.12 eV/Å. Atoms tagged 0 stayed where the potentials put them, and those tagged 2 moved as one body. The undoped stacks' and crystalline oxides' values were calculated beforehand in the DFT code, with the same PAW files. A threshold shift is the vacuum step of a blank, which is the same stack with a layer of HfO₂, less this stack's.", "check_against_measurements": "This method missed its check: for six elements, differences between mean shifts were 0.32 V off, where 0.25 was allowed and predicting no change gives 0.44. That supports a large change's direction, and not its size. The other quantities are unchecked. No measured shift was compared for In. No measured shift was compared for Mo.", "limits": "There is no silicon channel, gate metal or fixed charge, and the layer was put at the interface by hand. The potentials have no explicit long-range electrostatics. PET-MAD's energies favour large dipoles more than r²SCAN's do, so it probably exaggerates differences between layers. The slab's free faces can set its gap. The melt's height is fixed by an assumed volume for each oxide, which the added thickness mostly repeats.", "note": "This is one small glass. Its step scatters from glass to glass by 0.6 to 1.2 V, depending on the layer, so only the mean of many is a prediction. A state's shares are as the DFT code divides it among the atoms, and another division would give other shares.", "zero_of_the_shifts": "The blank only adds HfO₂ to HfO₂, which should shift nothing, yet its vacuum step lies 0.26 ± 0.05 V from that of the stack with no layer, for an unknown cause. So the zero of these shifts is unsure by about that much, and those from the blank were mostly more negative than the measured ones. This layer's mean shift is negative from the blank and positive from the stack with no layer, so the calculation doesn't show which way it moves a threshold.", "threshold_shift_of_all_cells_V": {"mean": -0.236, "standard_error": 0.079, "cells": 126, "mean_from_the_stack_with_no_layer": 0.022}, "r2SCAN": {"vacuum_step_hafnia_less_silica_eV": -1.475, "slab_gap_eV": 2.201, "highest_filled_state_shares": {"O": 0.94, "Si": 0.0, "Hf": 0.05, "Mo": 0.0, "In": 0.0}, "lowest_empty_state_shares": {"O": 0.41, "Si": 0.01, "Hf": 0.01, "Mo": 0.56, "In": 0.01}, "threshold_shift_V": -0.431, "largest_force_left_eV_per_angstrom": 0.114, "dopants": {"In": {"effective_coordination_number": 4.99, "oxygen_bond_angstrom": 2.137, "share_of_its_oxygens_on_Si": 0.15, "share_of_its_oxygens_on_Hf": 0.7}, "Mo": {"effective_coordination_number": 4.42, "oxygen_bond_angstrom": 1.819, "share_of_its_oxygens_on_Si": 0.37, "share_of_its_oxygens_on_Hf": 0.26}}, "Si_O_Si_bridges": 42, "oxygens_on_one_Si": 12, "O_O_bonds": 0}, "structure_from_the_learned_potentials": {"cell_angstrom": [10.5, 10.5, 30.0], "elements": "O O O O O Si O Si O O O O Si O Si O Si O Si O O O O Si O Si Si Si O Si O O O Si O Si Si O Si Si O O Si O O Si O Si O O O O O O O Si Si O O O O Si O O O O O O Si O O Si O Hf O O O O Hf Hf O O Hf O O Hf O O Hf O Hf O O O O O Hf O Hf O O O O O O O Hf O O O Hf Hf Hf O O Hf O Hf Hf O O O Hf Hf Hf O O O O O O Hf Hf Hf O O Hf O O O O O O Hf O O Mo In O In Mo Mo O O O O O O In In O O O O O O O O O Mo", "tags": "00010111010101100110000000010110111000000010110111001100010111111011110112222121121122112121222212112222122121122112121222111122211211121111121211111111111111111111111111", "positions_angstrom": [[1.98, 3.914, 8.026], [7.871, 2.614, 8.144], [5.545, 5.747, 6.648], [4.444, 7.337, 9.662], [4.013, 0.08, 6.068], [2.981, 10.498, 11.783], [3.138, 3.637, 10.61], [2.145, 4.76, 11.228], [9.98, 6.447, 5.266], [8.772, 1.311, 10.438], [4.756, 4.007, 8.416], [5.477, 2.921, 13.336], [0.583, 4.335, 8.756], [6.852, 0.965, 12.213], [4.496, 6.446, 11.004], [0.914, 9.46, 9.006], [7.845, 2.907, 6.529], [4.15, 1.001, 12.199], [2.139, 10.367, 9.578], [8.814, 4.104, 6.008], [8.344, 1.584, 5.694], [6.611, 7.559, 8.325], [1.002, 4.284, 5.613], [5.262, 9.753, 6.684], [1.362, 9.98, 6.492], [8.335, 0.04, 6.216], [10.143, 5.045, 6.107], [8.455, 1.18, 12.05], [5.351, 8.254, 6.061], [6.014, 0.354, 18.953], [8.882, 2.625, 12.695], [2.798, 0.661, 8.32], [9.616, 5.223, 12.442], [6.198, 8.514, 12.203], [6.184, 9.041, 10.64], [9.176, 7.733, 5.905], [5.084, 4.227, 6.846], [10.095, 8.07, 7.202], [2.203, 3.553, 6.438], [0.196, 9.522, 7.557], [6.27, 3.27, 6.278], [4.989, 9.603, 8.271], [5.504, 1.886, 12.12], [9.394, 0.018, 7.471], [9.053, 7.725, 17.285], [4.672, 3.761, 10.012], [2.123, 1.965, 6.133], [3.959, 9.29, 14.145], [9.216, 10.479, 12.878], [5.287, 5.081, 10.697], [6.756, 10.362, 6.555], [8.835, 9.25, 5.287], [2.968, 6.136, 11.443], [6.842, 5.953, 15.189], [10.26, 2.956, 8.929], [2.582, 0.539, 6.72], [6.294, 7.138, 6.778], [3.302, 9.581, 10.441], [7.734, 7.048, 6.097], [4.774, 0.137, 17.946], [8.317, 3.893, 10.495], [8.479, 4.105, 12.111], [7.215, 4.675, 12.921], [3.826, 8.048, 15.199], [1.724, 0.714, 10.959], [10.331, 5.324, 7.709], [5.505, 2.506, 10.592], [0.921, 4.999, 10.187], [8.767, 2.654, 9.503], [7.216, 9.802, 18.729], [3.7, 4.014, 6.03], [5.562, 8.438, 9.257], [5.393, 7.621, 20.989], [1.801, 7.422, 23.206], [5.298, 0.739, 24.734], [0.05, 1.052, 22.907], [5.297, 3.546, 24.671], [0.104, 7.852, 19.106], [8.801, 2.172, 23.201], [7.021, 3.252, 20.533], [1.924, 10.444, 20.402], [1.798, 0.739, 24.729], [1.901, 6.793, 19.142], [3.839, 2.7, 15.986], [5.302, 8.799, 24.68], [5.301, 7.423, 23.21], [5.32, 7.845, 17.355], [1.754, 2.74, 20.957], [3.551, 10.088, 24.305], [1.748, 7.731, 21.039], [0.052, 10.09, 24.303], [8.853, 7.489, 21.002], [3.55, 1.054, 22.913], [8.801, 5.987, 24.731], [5.296, 5.986, 24.733], [7.054, 8.831, 22.728], [3.623, 3.641, 20.561], [0.05, 6.306, 22.911], [0.334, 4.201, 17.42], [7.118, 7.022, 19.042], [1.799, 5.986, 24.727], [3.55, 6.306, 22.911], [1.797, 3.546, 24.666], [7.05, 6.307, 22.918], [4.621, 5.363, 17.413], [3.544, 3.576, 22.716], [0.048, 4.835, 24.296], [5.22, 2.524, 21.177], [0.05, 8.826, 22.725], [8.828, 10.02, 20.912], [3.743, 9.122, 17.092], [3.546, 4.836, 24.297], [5.299, 2.172, 23.204], [0.445, 5.286, 19.534], [5.654, 4.514, 19.626], [7.052, 10.089, 24.309], [10.215, 9.56, 15.3], [1.799, 2.171, 23.198], [10.268, 3.675, 20.652], [1.803, 8.797, 24.675], [8.799, 3.548, 24.67], [0.045, 3.577, 22.713], [0.106, 9.016, 17.25], [0.088, 9.262, 20.623], [1.589, 1.336, 18.919], [0.101, 2.742, 18.908], [7.048, 3.58, 22.718], [7.05, 1.057, 22.92], [8.802, 8.798, 24.683], [6.363, 3.442, 15.872], [2.757, 9.507, 13.059], [7.048, 4.837, 24.302], [5.136, 6.523, 19.117], [7.264, 8.823, 20.541], [0.046, 10.397, 18.685], [8.805, 0.74, 24.731], [9.036, 6.384, 19.12], [9.11, 5.036, 17.602], [1.89, 8.073, 17.23], [8.482, 4.718, 20.286], [0.008, 4.527, 15.178], [3.559, 8.83, 22.724], [3.585, 8.059, 19.019], [8.801, 7.425, 23.211], [5.378, 9.343, 13.363], [1.24, 2.417, 16.751], [6.084, 4.469, 14.454], [5.103, 3.307, 17.661], [3.82, 10.447, 15.319], [7.159, 7.468, 16.594], [0.403, 5.505, 13.806], [2.562, 1.534, 15.774], [3.354, 2.584, 18.864], [5.524, 10.322, 20.462], [1.741, 6.452, 14.425], [7.694, 8.951, 15.114], [7.736, 8.357, 12.632], [3.314, 5.548, 19.976], [3.693, 9.278, 20.727], [3.32, 6.075, 15.909], [5.326, 7.142, 12.188], [6.453, 1.97, 18.876], [4.422, 5.086, 14.428], [1.519, 4.442, 12.722], [2.209, 0.192, 17.25], [1.93, 1.628, 14.218], [9.85, 7.314, 13.913], [8.789, 2.344, 21.093], [1.836, 5.486, 17.344], [9.027, 8.925, 13.993]]}, "structure_after_r2SCAN": {"cell_angstrom": [10.5, 10.5, 30.0], "elements": "O O O O O Si O Si O O O O Si O Si O Si O Si O O O O Si O Si Si Si O Si O O O Si O Si Si O Si Si O O Si O O Si O Si O O O O O O O Si Si O O O O Si O O O O O O Si O O Si O Hf O O O O Hf Hf O O Hf O O Hf O O Hf O Hf O O O O O Hf O Hf O O O O O O O Hf O O O Hf Hf Hf O O Hf O Hf Hf O O O Hf Hf Hf O O O O O O Hf Hf Hf O O Hf O O O O O O Hf O O Mo In O In Mo Mo O O O O O O In In O O O O O O O O O Mo", "tags": "00010111010101100110000000010110111000000010110111001100010111111011110112222121121122112121222212112222122121122112121222111122211211121111121211111111111111111111111111", "positions_angstrom": [[1.98, 3.914, 8.026], [7.871, 2.614, 8.144], [5.545, 5.747, 6.648], [4.434, 7.352, 9.645], [4.013, 0.08, 6.068], [2.975, 10.573, 11.734], [3.152, 3.643, 10.612], [2.155, 4.772, 11.208], [9.98, 6.447, 5.266], [8.744, 1.348, 10.404], [4.756, 4.007, 8.416], [5.516, 3.012, 13.243], [0.583, 4.335, 8.756], [6.853, 0.995, 12.205], [4.503, 6.458, 10.982], [0.914, 9.46, 9.006], [7.845, 2.907, 6.529], [4.15, 1.057, 12.182], [2.128, 10.38, 9.567], [8.814, 4.104, 6.008], [8.344, 1.584, 5.694], [6.611, 7.559, 8.325], [1.002, 4.284, 5.613], [5.262, 9.753, 6.684], [1.362, 9.98, 6.492], [8.335, 0.04, 6.216], [10.143, 5.045, 6.107], [8.44, 1.254, 12.006], [5.351, 8.254, 6.061], [5.986, 0.483, 18.713], [8.843, 2.712, 12.639], [2.798, 0.661, 8.32], [9.617, 5.312, 12.278], [6.216, 8.545, 12.132], [6.196, 9.074, 10.586], [9.176, 7.733, 5.905], [5.084, 4.227, 6.846], [10.095, 8.07, 7.202], [2.203, 3.553, 6.438], [0.196, 9.522, 7.557], [6.27, 3.27, 6.278], [4.989, 9.603, 8.271], [5.514, 1.925, 12.083], [9.394, 0.018, 7.471], [9.068, 7.842, 17.05], [4.677, 3.77, 10.003], [2.123, 1.965, 6.133], [3.969, 9.36, 14.017], [9.256, 10.555, 12.759], [5.292, 5.094, 10.677], [6.756, 10.362, 6.555], [8.835, 9.25, 5.287], [2.981, 6.145, 11.425], [6.781, 6.127, 15.03], [10.26, 2.956, 8.929], [2.582, 0.539, 6.72], [6.294, 7.138, 6.778], [3.307, 9.622, 10.421], [7.734, 7.048, 6.097], [4.7, 0.265, 17.769], [8.294, 3.945, 10.42], [8.471, 4.188, 12.022], [7.218, 4.813, 12.804], [3.831, 8.122, 15.056], [1.714, 0.768, 10.916], [10.331, 5.324, 7.709], [5.524, 2.511, 10.546], [0.94, 5.021, 10.163], [8.762, 2.684, 9.48], [7.168, 9.914, 18.456], [3.7, 4.014, 6.03], [5.56, 8.441, 9.237], [5.374, 7.751, 20.74], [1.773, 7.55, 22.946], [5.271, 0.867, 24.474], [0.023, 1.181, 22.647], [5.27, 3.674, 24.411], [0.101, 7.958, 18.863], [8.774, 2.3, 22.941], [7.0, 3.373, 20.277], [1.916, 10.556, 20.16], [1.771, 0.868, 24.469], [1.874, 6.88, 18.919], [3.808, 2.793, 15.731], [5.275, 8.928, 24.42], [5.274, 7.552, 22.95], [5.32, 7.987, 17.19], [1.727, 2.841, 20.702], [3.524, 10.216, 24.045], [1.708, 7.835, 20.802], [0.025, 10.218, 24.043], [8.854, 7.625, 20.753], [3.523, 1.182, 22.653], [8.774, 6.115, 24.471], [5.268, 6.114, 24.473], [7.027, 8.96, 22.468], [3.597, 3.748, 20.31], [0.023, 6.434, 22.651], [0.281, 4.28, 17.17], [7.112, 7.134, 18.818], [1.772, 6.114, 24.467], [3.523, 6.435, 22.651], [1.769, 3.675, 24.406], [7.022, 6.435, 22.658], [4.557, 5.491, 17.196], [3.516, 3.704, 22.456], [0.02, 4.964, 24.036], [5.195, 2.645, 20.917], [0.023, 8.955, 22.465], [8.799, 10.139, 20.64], [3.719, 9.205, 16.915], [3.519, 4.964, 24.037], [5.272, 2.3, 22.944], [0.414, 5.396, 19.315], [5.626, 4.631, 19.378], [7.024, 10.218, 24.049], [10.281, 9.652, 15.098], [1.772, 2.299, 22.938], [10.235, 3.785, 20.402], [1.776, 8.926, 24.415], [8.772, 3.676, 24.41], [0.018, 3.706, 22.453], [0.133, 9.127, 17.03], [0.058, 9.356, 20.379], [1.549, 1.443, 18.68], [0.054, 2.835, 18.669], [7.021, 3.709, 22.458], [7.023, 1.185, 22.66], [8.775, 8.927, 24.423], [6.368, 3.602, 15.733], [2.737, 9.554, 12.979], [7.021, 4.965, 24.042], [5.121, 6.636, 18.888], [7.247, 8.946, 20.28], [0.024, 10.508, 18.466], [8.778, 0.868, 24.47], [9.028, 6.494, 18.878], [9.072, 5.138, 17.382], [1.888, 8.133, 17.008], [8.457, 4.836, 20.047], [-0.058, 4.606, 15.025], [3.532, 8.958, 22.464], [3.548, 8.163, 18.815], [8.774, 7.554, 22.951], [5.394, 9.397, 13.262], [1.23, 2.497, 16.52], [6.071, 4.619, 14.31], [5.04, 3.424, 17.419], [3.844, 10.542, 15.161], [7.153, 7.654, 16.411], [0.356, 5.603, 13.669], [2.549, 1.598, 15.555], [3.317, 2.704, 18.607], [5.541, 10.458, 20.241], [1.71, 6.567, 14.229], [7.718, 9.149, 14.975], [7.759, 8.399, 12.531], [3.294, 5.655, 19.761], [3.694, 9.432, 20.476], [3.253, 6.155, 15.691], [5.354, 7.169, 12.144], [6.434, 2.088, 18.619], [4.393, 5.177, 14.225], [1.49, 4.464, 12.672], [2.151, 0.257, 17.017], [1.914, 1.636, 14.0], [9.815, 7.364, 13.81], [8.755, 2.461, 20.834], [1.784, 5.548, 17.126], [9.043, 9.016, 13.855]]}, "run_times": ["melt and quench of 2 cells with the learned potential PET-MAD, 64 runs (170 atoms): 1,964 to 9,350 s each on 4 vCPUs (AMD EPYC, Intel Xeon).", "r²SCAN relaxation, 128 runs (170 atoms): 116 to 1,309 s each on 16 vCPUs (AMD EPYC, Intel Xeon).", "HSE06 single point, 4 runs (170 atoms): 805 to 995 s each on 16 vCPUs (Intel Xeon)."]}